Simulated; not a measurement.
{"material": "amorphous Zr₀.₉Mg₀.₁O₁.₉ on monolayer MoS₂", "family": "amorphous insulators on monolayer channels", "design": {"channel": "MoS2", "host": "Zr", "guest": "Mg", "share": 0.1, "nitrogen": 0}, "what": "one periodic stack of amorphous Zr₀.₉Mg₀.₁O₁.₉ and monolayer MoS₂, with two interfaces", "formula": "Mg4Mo12Zr35H8O78S24", "method": "A stack is periodic, with one perfect trigonal prismatic sheet of 12 formula units between the two faces of a film of the insulator. The film was melted and quenched alone by the learned potential PET-MAD, with every mass set to 25 u, and four hydrogens on each face, which extra anions balance (two H₂O in an oxide). Restraints kept it within 21 Å, the anions apart, and each hydrogen on an anion near its face. That potential, with D3's dispersion, laid the sheet on the film and set the stack's height. Then r²SCAN+rVV10 relaxed its atoms for up to about eight steps at Γ, and r²SCAN at one other k-point lined up the sheet and the film's middle by the potentials at their atoms. The insulator's edges are medians over 6 cells of the glass alone, which PET-MAD quenched and r²SCAN relaxed. They are from PBE0 with 1/ε∞ of exact exchange, in one snapshot of PET-MAD's zero-point and 300 K vibrations. The sheet is cut from the 2H crystal, as r²SCAN+rVV10 relaxes that. Its edges are the free sheet's in HSE06, each moved as spin–orbit coupling moves r²SCAN's. The code is our DFT code, but for the crystal, the spin–orbit shifts and the glass's ε∞, which are VASP's.", "check_against_measurements": {"summary": "This method failed its check, against 20 barriers for holes by photoemission on MoS₂ and WS₂ of one or more layers. A change of insulator was 1.31 eV off (root mean square), where 0.5 was allowed and predicting no change gives 1.28. The values were 1.0 eV off, and the worst, one each of TiO₂ and ZnO, 2.5 eV. Three changes of channel on silica were 0.95 eV off, against 0.57. Six conduction edges by internal photoemission were from 0.4 eV too low to 1.4 eV too high. These figures are from before hydrogen was tethered to the anions in the melt. The channel's gap, which the barrier for electrons subtracts, is unchecked, as are the density, the permittivity and the bonds.", "properties": {}}, "caveats": ["The barriers rest on the dipoles of the film's faces, which the potential and the assumed amount of hydrogen set, and the standard errors leave that out. The potential feels no long-range field, and nothing keeps a film unpolarised. So a stack's barriers are for the film's middle, between faces whose own can differ by 2 eV. An insulator that is grown on a sheet may meet it quite differently, and its screening of the sheet's gap isn't included.", "A stack has a gap if r²SCAN gives it over 0.3 eV at its one k-point. The others are averaged in, and the mean is unsound if they are the majority.", "By our own rule, a cell is partly crystallised if its cations' strongest Bragg peak is over half a perfect crystal's. Glassy ones have 0.15 to 0.4 of it, and some lie between.", "The hybrid's gaps of these glasses can miss those of real films by about 2 eV either way. Silica's is 9.9 eV against a measured 8.9 (Afanas'ev and Stesmans, 2000).", "The quick quench leaves defects in some films, such as molecules of water, or silicon with under four anions."], "against_photoemission": "This very pair wasn't compared. In the check's ZrO₂ on monolayer MoS₂, the barrier for holes is 1.51 eV below one group's measured value. In the check's ZrO₂ on multilayer MoS₂, the barrier for holes is 0.23 eV above one group's measured value. Those two groups' measurements conflict by about 1.7 eV, once the calculated change with thickness is allowed for. This design may miss by another amount.", "this_stack": {"electron_barrier_ev": 2.244, "hole_barrier_ev": 1.187, "r2scan_gap_at_one_k_point_ev": 2.092}, "mean_of_all_stacks": {"electron_barrier_ev": 2.022, "hole_barrier_ev": 1.409, "percent_with_a_gap": 100.0}, "partly_crystallised": false, "strongest_bragg_peak_of_the_cations": 0.445, "closest_pair_across_without_hydrogen": {"atoms": "S–O", "angstrom": 2.98}, "hydrogens_on_no_anion": 0, "oxygens_with_two_or_more_hydrogens": 1, "quench_ps": 14.7, "structure_from_learned_potential": {"lattice_angstrom": [[11.0, 0.0, 0.0], [-5.5, 9.526, 0.0], [0.0, 0.0, 22.977]], "sites_fractional": [["Mo", 0.1739, 0.6739, 0.0625], ["S", 0.841, 0.3405, 0.9949], ["S", 0.8412, 0.3416, 0.1308], ["Mo", 0.3434, 0.008, 0.0633], ["S", 0.0072, 0.6733, 0.9947], ["S", 0.0073, 0.674, 0.1305], ["Mo", 0.1741, 0.1746, 0.0633], ["S", 0.8412, 0.8415, 0.9948], ["S", 0.8423, 0.8428, 0.1287], ["Mo", 0.339, 0.5062, 0.0626], ["S", 0.0082, 0.1751, 0.9949], ["S", 0.0068, 0.1743, 0.1305], ["Mo", 0.5079, 0.8426, 0.0624], ["S", 0.1728, 0.5066, 0.9951], ["S", 0.1737, 0.5078, 0.1306], ["Mo", 0.5084, 0.3406, 0.063], ["S", 0.1777, 0.0089, 0.9968], ["S", 0.1748, 0.0074, 0.1305], ["Mo", 0.6763, 0.6736, 0.0622], ["S", 0.3404, 0.3402, 0.9956], ["S", 0.3409, 0.3414, 0.1307], ["Mo", 0.841, 0.0088, 0.0622], ["S", 0.5086, 0.6741, 0.9962], ["S", 0.5081, 0.6741, 0.1285], ["Mo", 0.6751, 0.175, 0.063], ["S", 0.341, 0.8411, 0.9947], ["S", 0.3406, 0.8403, 0.1305], ["Mo", 0.8412, 0.5067, 0.0627], ["S", 0.5086, 0.1743, 0.9954], ["S", 0.5089, 0.1749, 0.1311], ["Mo", 0.0081, 0.8402, 0.0624], ["S", 0.6751, 0.5064, 0.9949], ["S", 0.6756, 0.5082, 0.1305], ["Mo", 0.0067, 0.3407, 0.0629], ["S", 0.6744, 0.0088, 0.9948], ["S", 0.6747, 0.0084, 0.1305], ["O", 0.4758, 0.2725, 0.7566], ["O", 0.5171, 0.0356, 0.3744], ["O", 0.5928, 0.8459, 0.3616], ["O", 0.4606, 0.6539, 0.4415], ["O", 0.6482, 0.7553, 0.52], ["Zr", 0.5827, 0.9289, 0.666], ["Zr", 0.5024, 0.3316, 0.5518], ["O", 0.8438, 0.1904, 0.5075], ["O", 0.8736, 0.216, 0.7529], ["O", 0.1474, 0.2415, 0.445], ["O", 0.3198, 0.7686, 0.502], ["O", 0.8718, 0.9289, 0.5802], ["O", 0.3352, 0.3776, 0.6777], ["Zr", 0.2377, 0.3886, 0.6014], ["O", 0.0667, 0.9342, 0.6424], ["Zr", 0.4357, 0.6671, 0.5341], ["O", 0.2755, 0.5788, 0.771], ["Zr", 0.5809, 0.9879, 0.297], ["Zr", 0.0255, 0.3313, 0.4703], ["Zr", 0.32, 0.7598, 0.822], ["O", 0.2053, 0.8998, 0.5568], ["O", 0.0564, 0.7079, 0.4778], ["O", 0.2598, 0.8548, 0.3912], ["O", 0.3655, 0.2103, 0.2741], ["O", 0.9678, 0.7401, 0.7243], ["Zr", 0.5762, 0.2504, 0.6829], ["O", 0.1133, 0.4151, 0.6681], ["O", 0.0471, 0.2137, 0.5884], ["Zr", 0.5297, 0.4005, 0.3138], ["O", 0.0225, 0.4707, 0.2957], ["O", 0.3627, 0.4398, 0.3488], ["Zr", 0.7007, 0.7454, 0.4299], ["O", 0.9186, 0.6089, 0.3792], ["Mg", 0.7945, 0.7219, 0.5588], ["O", 0.1831, 0.9938, 0.7579], ["O", 0.7549, 0.6879, 0.6534], ["Zr", 0.9264, 0.235, 0.6679], ["O", 0.3181, 0.6799, 0.3481], ["Zr", 0.8783, 0.3134, 0.3418], ["O", 0.5981, 0.4178, 0.6294], ["O", 0.6743, 0.2835, 0.8348], ["Zr", 0.8939, 0.8867, 0.6956], ["O", 0.7799, 0.6451, 0.4734], ["O", 0.4744, 0.2471, 0.3744], ["O", 0.2877, 0.2308, 0.5674], ["O", 0.829, 0.3599, 0.6447], ["O", 0.2715, 0.7949, 0.7394], ["O", 0.7509, 0.1639, 0.2847], ["O", 0.5446, 0.8688, 0.5786], ["Zr", 0.0883, 0.0497, 0.5715], ["O", 0.0966, 0.6684, 0.6504], ["O", 0.6027, 0.0936, 0.718], ["Zr", 0.2773, 0.2012, 0.7354], ["O", 0.7646, 0.7445, 0.2466], ["Zr", 0.2546, 0.6298, 0.6894], ["O", 0.6801, 0.3525, 0.5072], ["Zr", 0.8551, 0.6877, 0.3107], ["O", 0.8282, 0.6237, 0.8333], ["Mg", 0.7733, 0.2858, 0.5629], ["O", 0.6285, 0.6074, 0.3582], ["O", 0.9116, 0.9161, 0.7841], ["O", 0.1903, 0.2656, 0.801], ["Zr", 0.4264, 0.9737, 0.5523], ["Zr", 0.682, 0.1192, 0.8083], ["Zr", 0.9779, 0.127, 0.7955], ["O", 0.388, 0.0746, 0.4822], ["O", 0.3757, 0.8918, 0.6396], ["O", 0.5498, 0.1707, 0.5897], ["Zr", 0.6502, 0.4475, 0.8084], ["Zr", 0.8625, 0.5164, 0.4594], ["Zr", 0.4341, 0.8405, 0.4185], ["O", 0.0204, 0.1171, 0.7036], ["O", 0.8743, 0.8479, 0.3684], ["O", 0.4856, 0.4267, 0.8628], ["Mg", 0.579, 0.1981, 0.4375], ["O", 0.9043, 0.6276, 0.5772], ["Zr", 0.3455, 0.0565, 0.3386], ["Zr", 0.1836, 0.9161, 0.4621], ["O", 0.155, 0.7725, 0.8493], ["O", 0.4677, 0.6999, 0.6763], ["O", 0.035, 0.9663, 0.8794], ["Zr", 0.8705, 0.571, 0.6623], ["O", 0.4139, 0.9912, 0.2706], ["O", 0.3525, 0.1197, 0.6694], ["O", 0.8293, 0.0981, 0.852], ["O", 0.5433, 0.5452, 0.7629], ["O", 0.4836, 0.4062, 0.4746], ["O", 0.5307, 0.8002, 0.2518], ["O", 0.4943, 0.5295, 0.2512], ["O", 0.7267, 0.4456, 0.7261], ["Zr", 0.4734, 0.6481, 0.3201], ["O", 0.7222, 0.4771, 0.2889], ["O", 0.7546, 0.0925, 0.6166], ["Zr", 0.0026, 0.793, 0.811], ["O", 0.1686, 0.0267, 0.3845], ["Zr", 0.1118, 0.6617, 0.5573], ["O", 0.3637, 0.6267, 0.8731], ["O", 0.0553, 0.7522, 0.2904], ["Zr", 0.1085, 0.642, 0.3434], ["O", 0.7638, 0.3336, 0.4042], ["O", 0.4571, 0.5173, 0.5807], ["Mg", 0.3625, 0.4841, 0.8166], ["Zr", 0.742, 0.9846, 0.5341], ["Zr", 0.541, 0.5583, 0.6786], ["O", 0.0407, 0.4705, 0.412], ["O", 0.5034, 0.9367, 0.8253], ["O", 0.0526, 0.9851, 0.4875], ["O", 0.9778, 0.4601, 0.5256], ["O", 0.813, 0.9545, 0.4543], ["O", 0.5687, 0.9816, 0.4829], ["Zr", 0.2175, 0.9063, 0.6834], ["Zr", 0.3372, 0.4148, 0.4352], ["O", 0.7281, 0.9114, 0.7066], ["O", 0.2631, 0.6004, 0.5943], ["Zr", 0.994, 0.0444, 0.4066], ["O", 0.9407, 0.1933, 0.384], ["O", 0.2414, 0.4604, 0.5053], ["H", 0.357, 0.1854, 0.2336], ["H", 0.5072, 0.7722, 0.2115], ["H", 0.5848, 0.5947, 0.2331], ["H", 0.7753, 0.8343, 0.2377], ["H", 0.4552, 0.368, 0.8967], ["H", 0.1047, 0.9899, 0.9103], ["H", 0.9485, 0.9424, 0.8999], ["H", 0.4216, 0.654, 0.9074]]}, "structure_after_r2scan": {"lattice_angstrom": [[11.0, 0.0, 0.0], [-5.5, 9.526, 0.0], [0.0, 0.0, 22.977]], "sites_fractional": [["Mo", 0.2036, 0.6651, 0.0619], ["S", 0.8711, 0.3326, 0.9941], ["S", 0.8707, 0.3327, 0.1306], ["Mo", 0.3725, 0.9997, 0.0625], ["S", 0.0369, 0.6646, 0.9938], ["S", 0.0375, 0.6655, 0.1303], ["Mo", 0.2035, 0.1651, 0.0626], ["S", 0.8706, 0.832, 0.9941], ["S", 0.8719, 0.8328, 0.1289], ["Mo", 0.3698, 0.4986, 0.0619], ["S", 0.0378, 0.1667, 0.9942], ["S", 0.0365, 0.1651, 0.1304], ["Mo", 0.5379, 0.8328, 0.0615], ["S", 0.2027, 0.4981, 0.9941], ["S", 0.2042, 0.4994, 0.1305], ["Mo", 0.5379, 0.3323, 0.0624], ["S", 0.2066, 0.9997, 0.9951], ["S", 0.2044, 0.9984, 0.1305], ["Mo", 0.7045, 0.665, 0.0615], ["S", 0.3698, 0.331, 0.995], ["S", 0.3702, 0.3321, 0.1303], ["Mo", 0.8707, 0.9995, 0.0616], ["S", 0.5375, 0.665, 0.994], ["S", 0.538, 0.6656, 0.1286], ["Mo", 0.7046, 0.1663, 0.0622], ["S", 0.3706, 0.8326, 0.9939], ["S", 0.3706, 0.8317, 0.1298], ["Mo", 0.8708, 0.499, 0.0623], ["S", 0.5382, 0.1662, 0.9942], ["S", 0.5385, 0.1662, 0.1307], ["Mo", 0.0382, 0.8318, 0.0618], ["S", 0.704, 0.4977, 0.9939], ["S", 0.7045, 0.4997, 0.1304], ["Mo", 0.0372, 0.3325, 0.0626], ["S", 0.7041, 0.9999, 0.9937], ["S", 0.7045, 0.9993, 0.1299], ["O", 0.4598, 0.2764, 0.7543], ["O", 0.518, 0.0352, 0.3762], ["O", 0.5945, 0.8464, 0.3624], ["O", 0.4435, 0.6587, 0.4418], ["O", 0.6348, 0.7602, 0.5184], ["Zr", 0.5695, 0.9285, 0.6678], ["Zr", 0.4821, 0.3358, 0.5471], ["O", 0.8245, 0.1925, 0.5133], ["O", 0.8621, 0.2171, 0.7531], ["O", 0.1173, 0.2427, 0.4484], ["O", 0.3086, 0.7739, 0.5023], ["O", 0.8597, 0.9296, 0.5791], ["O", 0.3201, 0.3806, 0.6772], ["Zr", 0.2202, 0.3897, 0.5998], ["O", 0.0506, 0.9332, 0.6432], ["Zr", 0.4219, 0.6681, 0.535], ["O", 0.2594, 0.5772, 0.772], ["Zr", 0.5795, 0.992, 0.2982], ["Zr", 0.994, 0.3335, 0.4663], ["Zr", 0.3087, 0.7606, 0.8217], ["O", 0.1947, 0.9026, 0.5583], ["O", 0.0453, 0.7149, 0.4782], ["O", 0.2542, 0.8572, 0.3922], ["O", 0.3629, 0.2159, 0.28], ["O", 0.9524, 0.7395, 0.7244], ["Zr", 0.5589, 0.2513, 0.6811], ["O", 0.0981, 0.417, 0.6675], ["O", 0.0319, 0.2104, 0.593], ["Zr", 0.5274, 0.4038, 0.3201], ["O", 0.0248, 0.476, 0.291], ["O", 0.3594, 0.4495, 0.348], ["Zr", 0.69, 0.7573, 0.4295], ["O", 0.9161, 0.5899, 0.3805], ["Mg", 0.7786, 0.7236, 0.5593], ["O", 0.1697, 0.9934, 0.7572], ["O", 0.7412, 0.6899, 0.6526], ["Zr", 0.9122, 0.2359, 0.6678], ["O", 0.3269, 0.6988, 0.341], ["Zr", 0.8804, 0.3204, 0.3366], ["O", 0.5824, 0.4173, 0.6264], ["O", 0.6587, 0.2855, 0.8335], ["Zr", 0.8804, 0.8873, 0.6981], ["O", 0.7632, 0.6494, 0.4732], ["O", 0.493, 0.2509, 0.3768], ["O", 0.2721, 0.2324, 0.5676], ["O", 0.8161, 0.3614, 0.6442], ["O", 0.2555, 0.7933, 0.7396], ["O", 0.7374, 0.1767, 0.2831], ["O", 0.5313, 0.8692, 0.5797], ["Zr", 0.0754, 0.0496, 0.5723], ["O", 0.0823, 0.6704, 0.6496], ["O", 0.5898, 0.098, 0.7175], ["Zr", 0.2599, 0.2014, 0.7337], ["O", 0.7658, 0.7424, 0.2497], ["Zr", 0.2405, 0.629, 0.69], ["O", 0.6633, 0.3575, 0.5039], ["Zr", 0.8525, 0.6853, 0.3156], ["O", 0.8175, 0.6244, 0.8332], ["Mg", 0.7525, 0.2901, 0.5637], ["O", 0.6247, 0.6116, 0.3594], ["O", 0.9017, 0.9174, 0.7868], ["O", 0.1788, 0.266, 0.8014], ["Zr", 0.416, 0.9768, 0.5539], ["Zr", 0.669, 0.1223, 0.8072], ["Zr", 0.9653, 0.129, 0.7969], ["O", 0.3813, 0.0788, 0.4829], ["O", 0.3651, 0.8957, 0.6409], ["O", 0.5379, 0.1741, 0.5887], ["Zr", 0.6376, 0.4509, 0.807], ["Zr", 0.8511, 0.5302, 0.4642], ["Zr", 0.425, 0.8401, 0.4194], ["O", 0.0083, 0.1166, 0.7061], ["O", 0.8738, 0.8434, 0.3738], ["O", 0.4734, 0.4266, 0.8628], ["Mg", 0.5926, 0.1916, 0.4412], ["O", 0.8877, 0.6248, 0.5746], ["Zr", 0.3482, 0.0624, 0.3423], ["Zr", 0.1782, 0.9225, 0.463], ["O", 0.1455, 0.7736, 0.8505], ["O", 0.4546, 0.6997, 0.6775], ["O", 0.0454, 0.9719, 0.8798], ["Zr", 0.8557, 0.5724, 0.6609], ["O", 0.4102, 0.9915, 0.2738], ["O", 0.3357, 0.1198, 0.6679], ["O", 0.8148, 0.1012, 0.8523], ["O", 0.5321, 0.5504, 0.763], ["O", 0.4453, 0.4043, 0.4713], ["O", 0.5407, 0.8116, 0.249], ["O", 0.4964, 0.5274, 0.2512], ["O", 0.7107, 0.4497, 0.7239], ["Zr", 0.4763, 0.653, 0.3167], ["O", 0.7198, 0.4734, 0.2954], ["O", 0.739, 0.0883, 0.6193], ["Zr", 0.9928, 0.7932, 0.8108], ["O", 0.1714, 0.0396, 0.3861], ["Zr", 0.1035, 0.667, 0.5576], ["O", 0.3666, 0.6361, 0.8727], ["O", 0.0502, 0.7536, 0.2942], ["Zr", 0.1145, 0.6428, 0.3424], ["O", 0.8062, 0.3284, 0.4186], ["O", 0.4445, 0.5188, 0.58], ["Mg", 0.3531, 0.4867, 0.8161], ["Zr", 0.7301, 0.9878, 0.5361], ["Zr", 0.5268, 0.5563, 0.6783], ["O", 0.0897, 0.4803, 0.4047], ["O", 0.4914, 0.9386, 0.8238], ["O", 0.0462, 0.9887, 0.4878], ["O", 0.9677, 0.4684, 0.5223], ["O", 0.8076, 0.9659, 0.4541], ["O", 0.5593, 0.986, 0.4832], ["Zr", 0.2032, 0.9065, 0.6831], ["Zr", 0.3017, 0.4236, 0.433], ["O", 0.7159, 0.9135, 0.7099], ["O", 0.2517, 0.6068, 0.5956], ["Zr", 0.9882, 0.0485, 0.4057], ["O", 0.9346, 0.1845, 0.3685], ["O", 0.2237, 0.4636, 0.5095], ["H", 0.3427, 0.1983, 0.2392], ["H", 0.4938, 0.7913, 0.2119], ["H", 0.5867, 0.5877, 0.2317], ["H", 0.7646, 0.8252, 0.2375], ["H", 0.4364, 0.3573, 0.8932], ["H", 0.1278, 0.9963, 0.9037], ["H", 0.9687, 0.9436, 0.9075], ["H", 0.4424, 0.6739, 0.9003]]}, "definitions": "The barrier for holes is the channel's valence edge less the insulator's, and that for electrons is the insulator's conduction edge less the channel's. By our own rule, the glass's valence edge passes over one filled level for every 20 anions, which in oxides usually puts it 0.2 to 0.7 eV under the highest, and with nitrogen can put it further. Its conduction edge passes over up to as many empty levels that are spread over fewer than ten atoms.", "run_times": ["r²SCAN and HSE06 on the channel in our DFT code, 2 runs (3 to 12 atoms): 8 to 30 s each on 16 vCPUs (AMD EPYC, Intel Xeon).", "melt, quench and vibrations of the glass with PET-MAD, 6 runs (104 atoms): 2,527 to 2,628 s each on 4 vCPUs (AMD EPYC).", "r²SCAN relaxation of the glass in our DFT code, 6 runs (104 atoms): 164 to 568 s each on 16 vCPUs (AMD EPYC).", "levels of the glass in our DFT code, once with HSE06 and twice with dielectric-dependent PBE0, 6 runs (104 atoms): 197 to 679 s each on 16 vCPUs (AMD EPYC, Intel Xeon).", "melt and quench of the film with PET-MAD, 16 runs (125 atoms): 1,475 to 3,517 s each on 4 vCPUs (AMD EPYC).", "relaxation of the sheet on the film with PET-MAD and D3, 16 runs (161 atoms): 392 to 826 s each on 4 vCPUs (AMD EPYC).", "r²SCAN+rVV10 relaxation of the stack in our DFT code, 16 runs (161 atoms): 52 to 155 s each on 16 vCPUs (AMD EPYC, Intel Xeon)."]}